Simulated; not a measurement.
{"formula": "K2LaYS4", "space_group": "P2/m", "property": "orbital make-up of the electronic states", "method": {"name": "r²SCAN+rVV10, with Löwdin's projections of the states", "program": "our DFT code", "known_error": "In our tests on 61 crystals, our DFT code and VASP agreed within 0.05 eV on a centre and 1 point on a share nine times in ten, but another choice of orbitals often changes a share by 10 to 60% of itself, and typically moves a centre by 0.1 eV, or by 0.3 for an early metal's d and 0.7 for a metal's p."}, "notes": ["Our DFT code projects the states on free atoms' orbitals, made orthogonal by Löwdin's method, and our own script averages over energy, so counts and shares are approximate.", "A shell's centre is the mean energy of the middle 80% of its filled states, over all its element's atoms, and its marks are the means around their 10% and 90% points. Its count includes its share of the bonds, so a formally empty shell has one too.", "Energies are from the valence-band top, and states are counted down to −12 eV, or −17 for K 3p, La 5d, Y 4d and S 3p. A shell may have gaps between its marks, so its centre is a mean and needn't be a level. Weight in a distant band can pull a mark far out, and the centre too.", "The shares of the highest filled and the lowest empty state are means over any states that are degenerate with them. Those within 0.3 eV can differ, since a flatter band nearby can outweigh that state.", "The rest of the states lies in shells that aren't named, such as most elements' outer s, or in no orbital, as between the atoms. Most metals' empty p shells aren't projected on, so their neighbours' counts and shares take in part of that weight.", "The d shells of La and Y are wide enough to take in part of the neighbours' states, so their weight in the filled states can be too high.", "The f shell of La is empty in the free atom, so its count is mixed in from other states, and its weight in the filled states depends much on the projection.", "The remaining notes are on the crystal's structure and ground state.", "The gap in r²SCAN+rVV10 is typically 20 to 30% too narrow, by our tests."], "values": {"filled_shells": {"K 3p": {"electrons_per_atom": 6.0, "centre_eV": -12.55, "lower_mark_eV": -12.8, "upper_mark_eV": -12.2}, "La 5d": {"electrons_per_atom": 1.8, "centre_eV": null, "lower_mark_eV": null, "upper_mark_eV": -0.9}, "La 4f": {"electrons_per_atom": 0.2, "centre_eV": -0.71, "lower_mark_eV": -3.8, "upper_mark_eV": -0.2}, "Y 4d": {"electrons_per_atom": 1.7, "centre_eV": null, "lower_mark_eV": null, "upper_mark_eV": -0.9}, "S 3p": {"electrons_per_atom": 4.9, "centre_eV": -1.19, "lower_mark_eV": -2.2, "upper_mark_eV": -0.3}}, "shares_within_0.3_eV_of_the_valence_band_top_percent": {"S 3p": 92, "La 4f": 3, "La 5d": 1, "Y 4d": 1, "the rest": 3}, "shares_within_0.3_eV_of_the_conduction_band_bottom_percent": {"La 5d": 38, "Y 4d": 35, "S 3p": 8, "La 4f": 2, "the rest": 16}, "shares_of_the_highest_filled_state_percent": {"S 3p": 94, "La 4f": 4, "the rest": 2}, "shares_of_the_lowest_empty_state_percent": {"Y 4d": 42, "La 5d": 35, "S 3p": 8, "the rest": 16}}, "structure": {"cell": {"a": 7.192, "b": 4.148, "c": 7.65, "beta": 108.21}, "sites": [["K", "1a", 0, 0, 0], ["K", "1e", 0.5, 0.5, 0], ["La", "1f", 0, 0.5, 0.5], ["Y", "1g", 0.5, 0, 0.5], ["S", "2m", 0.2485, 0, 0.7102], ["S", "2n", 0.2752, 0.5, 0.2941]], "relaxed_in": "r²SCAN+rVV10", "starting_structure": "a calculated one from the Alexandria database"}, "ground_state": {"method": "r²SCAN+rVV10", "program": "our DFT code", "energy_above_hull_meV_per_atom": 11, "magnetic_order": "none"}, "notes_on_the_results": {"notes": ["Part of La 5d lies far down, among the s bands, which pull its lower mark down to −10.9 eV, and can pull its centre too, which comes out at −2.65 eV, so neither is given as a value.", "Part of Y 4d lies far down, among the s bands, which pull its lower mark down to −10.8 eV, and can pull its centre too, which comes out at −2.52 eV, so neither is given as a value.", "The highest energy at which K 3p holds most of the states is −12.25 eV, and the next band begins 0.80 eV above that."]}, "run_times": {"this_property": ["Our DFT code, r²SCAN+rVV10 single point with density of states (8 atoms, 96 k-points, 896-point k-mesh for the density of states): 42 s on 16 vCPUs (Intel Xeon)."]}}